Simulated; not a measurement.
{"material": "amorphous Mo₇₀Ni₃₀", "family": "amorphous metals", "design": {"base": "Mo", "second": "Ni", "second_percent": 30, "third": null, "third_percent": 0, "fourth": null, "fourth_percent": 0}, "nominal_atomic_percent": {"Mo": 70.0, "Ni": 30.0}, "method": "One cell of this glass, which learned potentials quenched from the melt and DFT then relaxed. One cell's values scatter about the glass's. So fast a quench leaves more disorder than a real glass has, and the composition may really crystallise or unmix. VASP then calculated the cells in r²SCAN at one k-point, without spin. A cell counts as relaxed if no force is over 0.15 eV/Å. For the moduli, our DFT code relaxed the atoms of this cell further, to a tolerance of 0.01 eV/Å, in r²SCAN at one k-point, at VASP's volume and with spin treated as in VASP. No atom moved by more than 0.02 Å. Our DFT code then relaxed the atoms again under each of six strains, at ±1%. A cell gives no moduli if an atom then moves by over 0.15 Å. One k-point is coarse for a metal, so a finer mesh could move the moduli either way. The moduli are Voigt's averages, an upper bound. Neighbours are counted within the mean of their solid-angle shells, and their means are over the atoms. The mean bond length averages each kind of bond's median. The formation energy is from the elements' crystals and molecules, whose runs had their own cutoff and k-meshes, with no correction.", "check_against_measurements": {"summary": "Against measurements on amorphous metals, this method's mean error, and its root-mean-square error in a change, were: density 3% high and 9% (31 cases); Young's modulus 9% low and 17% (58 cases, and 2 with no value). Over amorphous materials of all sorts, they were 1% high and 2% for 50 bond lengths, and 1% high and 13% for 53 coordination numbers. No formation energy or thermal conductivity was compared. Magnetisations were compared almost only for alloys rich in Fe, Co and Ni. The spins start parallel, so a dilute alloy can keep a moment here and really be no ferromagnet, as Co₄₅Y₅₅ did, with 0.12 T. Moduli for which DFT relaxed the atoms under strain, as here, weren't compared with measurements. In those that were, a learned potential proposed how the atoms shift, which relaxes them less fully, and so gives stiffer values. So this record's method is probably further below measured moduli, on average, than that comparison shows.", "properties": {"density": {"bar": "missed, with an error in a change of 9%, against a bar of 5.5% and 80% for predicting no change", "least_change_taken_as_resolved": "10%"}, "Young's modulus": {"bar": "unchecked", "least_change_taken_as_resolved": "22%"}}}, "atoms_in_the_cell": {"Mo": 70, "Ni": 30}, "density_g_per_cm3": 9.837, "youngs_modulus_gpa": 167.207, "mean_coordination": 12.58, "mean_bond_length_angstrom": 2.759, "formation_energy_ev_per_atom": 0.209, "bulk_modulus_gpa": 243.671, "shear_modulus_gpa": 60.336, "failures": [], "structure_from_the_learned_potential": {"cubic_cell_side_angstrom": 11.278, "positions_angstrom": {"Mo": [[2.763, 4.765, 10.412], [0.418, 5.001, 0.001], [10.975, 3.136, 7.428], [3.192, 0.126, 5.47], [8.444, 2.28, 8.495], [1.655, 0.881, 7.799], [7.267, 4.407, 10.198], [5.998, 1.753, 9.2], [3.361, 1.865, 9.565], [9.282, 8.472, 5.35], [7.569, 10.799, 5.22], [10.047, 0.916, 6.58], [5.287, 7.97, 10.682], [1.262, 3.03, 3.14], [6.678, 3.976, 7.622], [10.887, 2.418, 0.426], [7.854, 7.042, 0.15], [9.92, 0.13, 3.878], [8.893, 6.81, 3.247], [6.343, 6.536, 8.596], [0.4, 7.089, 4.42], [9.672, 6.333, 9.874], [11.216, 6.978, 1.5], [11.231, 7.772, 7.204], [9.033, 10.105, 7.692], [10.28, 0.959, 9.431], [0.836, 0.555, 1.886], [8.137, 2.214, 0.16], [1.122, 9.524, 0.632], [0.25, 10.001, 6.002], [0.357, 10.187, 8.828], [9.822, 11.19, 0.823], [5.925, 0.766, 0.769], [11.265, 9.292, 3.138], [5.684, 10.583, 3.166], [4.363, 5.037, 6.545], [6.835, 4.875, 1.562], [6.328, 3.519, 5.18], [9.327, 4.79, 1.122], [3.624, 6.675, 8.77], [4.211, 9.289, 1.225], [2.884, 9.836, 9.869], [0.978, 0.661, 4.514], [1.171, 4.808, 5.451], [8.368, 9.493, 3.021], [7.429, 6.148, 5.967], [2.595, 7.191, 0.178], [1.838, 5.39, 2.31], [2.637, 9.221, 7.472], [6.253, 2.583, 2.76], [2.206, 2.746, 0.702], [9.556, 2.555, 2.533], [0.429, 5.321, 8.398], [7.288, 9.786, 0.64], [3.336, 0.319, 0.655], [5.459, 10.53, 10.067], [9.783, 8.993, 10.039], [3.739, 3.362, 4.545], [5.068, 3.027, 0.101], [1.089, 7.503, 9.544], [5.212, 10.019, 5.981], [4.324, 2.268, 7.012], [4.428, 8.367, 3.68], [6.489, 7.76, 2.122], [3.671, 1.424, 2.871], [2.298, 8.837, 5.026], [5.795, 5.705, 3.941], [4.755, 7.44, 6.164], [9.989, 5.46, 5.743], [4.066, 4.226, 2.152]], "Ni": [[4.265, 6.63, 1.873], [2.599, 10.331, 2.965], [5.118, 5.623, 11.004], [10.737, 4.872, 3.299], [8.877, 7.394, 7.759], [7.054, 8.573, 6.909], [4.704, 4.159, 9.026], [0.985, 2.906, 9.589], [7.986, 11.264, 9.975], [5.013, 8.86, 8.313], [4.178, 11.209, 8.011], [1.243, 0.616, 10.541], [6.797, 8.212, 4.576], [5.455, 1.181, 4.837], [9.891, 3.754, 9.879], [7.863, 0.603, 2.373], [6.67, 10.82, 7.892], [9.677, 8.687, 1.137], [2.182, 7.95, 2.563], [2.222, 6.694, 6.65], [8.101, 1.851, 4.488], [1.748, 2.498, 5.884], [6.97, 1.525, 6.67], [3.138, 6.218, 4.349], [10.639, 2.87, 4.827], [8.669, 3.378, 6.16], [7.365, 8.823, 9.351], [8.948, 4.946, 7.988], [8.322, 4.404, 3.838], [2.467, 3.892, 7.878]]}}, "structure_relaxed_by_dft": {"cubic_cell_side_angstrom": 11.269, "positions_angstrom": {"Mo": [[2.719, 4.759, 10.38], [0.414, 4.935, 0.094], [10.9, 3.062, 7.392], [3.177, 0.144, 5.525], [8.385, 2.263, 8.495], [1.501, 0.831, 7.717], [7.253, 4.359, 10.15], [5.936, 1.739, 9.21], [3.272, 2.015, 9.43], [9.276, 8.418, 5.35], [7.629, 10.782, 5.241], [9.701, 1.041, 6.356], [5.304, 7.938, 10.706], [1.247, 3.019, 3.175], [6.622, 3.938, 7.579], [10.883, 2.369, 0.348], [7.812, 7.016, 0.121], [9.927, 0.254, 3.764], [8.881, 6.781, 3.223], [6.373, 6.512, 8.584], [0.412, 7.113, 4.432], [9.684, 6.281, 9.95], [11.233, 6.954, 1.61], [11.248, 7.753, 7.204], [9.123, 10.15, 7.702], [10.266, 0.87, 9.311], [0.853, 0.555, 1.893], [8.161, 2.203, 0.108], [1.198, 9.475, 0.679], [0.164, 9.999, 6.099], [0.446, 10.064, 8.965], [9.882, 11.124, 0.779], [5.918, 0.724, 0.78], [0.085, 9.34, 3.185], [5.829, 10.569, 3.218], [4.406, 5.068, 6.554], [6.776, 4.88, 1.597], [6.265, 3.548, 5.118], [9.264, 4.792, 1.069], [3.59, 6.698, 8.83], [4.269, 9.32, 1.311], [2.967, 9.646, 9.966], [0.982, 0.692, 4.56], [1.157, 4.833, 5.4], [8.487, 9.481, 3.007], [7.408, 6.155, 6.005], [2.596, 7.149, 0.238], [1.873, 5.379, 2.393], [2.68, 9.198, 7.5], [6.282, 2.545, 2.684], [2.208, 2.758, 0.658], [9.542, 2.603, 2.503], [0.385, 5.287, 8.391], [7.301, 9.731, 0.657], [3.356, 0.311, 0.578], [5.483, 10.488, 10.055], [9.715, 8.97, 10.002], [3.716, 3.404, 4.54], [5.046, 2.978, 0.066], [1.022, 7.426, 9.608], [5.235, 10.047, 5.993], [4.255, 2.23, 6.934], [4.428, 8.405, 3.735], [6.5, 7.768, 2.188], [3.618, 1.495, 2.803], [2.289, 8.867, 5.078], [5.785, 5.773, 3.936], [4.8, 7.503, 6.182], [9.941, 5.436, 5.723], [4.047, 4.192, 2.078]], "Ni": [[4.302, 6.619, 1.884], [2.635, 10.363, 2.989], [5.091, 5.593, 11.004], [10.734, 4.871, 3.277], [8.909, 7.372, 7.799], [7.09, 8.583, 6.936], [4.712, 4.226, 9.022], [0.962, 2.898, 9.506], [7.982, 11.241, 9.999], [5.033, 8.818, 8.33], [4.147, 11.212, 8.05], [1.291, 0.615, 10.478], [6.828, 8.234, 4.587], [5.412, 1.192, 4.749], [9.875, 3.743, 9.835], [7.907, 0.591, 2.291], [6.724, 10.852, 7.888], [9.724, 8.603, 1.106], [2.202, 7.96, 2.613], [2.25, 6.655, 6.704], [8.005, 1.851, 4.418], [1.753, 2.546, 5.945], [6.913, 1.543, 6.626], [3.179, 6.248, 4.392], [10.614, 2.891, 4.81], [8.603, 3.385, 6.132], [7.35, 8.804, 9.336], [8.909, 4.94, 7.986], [8.293, 4.412, 3.804], [2.488, 4.053, 7.833]]}}, "run_times": ["tight r²SCAN relaxation in our DFT code, 6 runs (100 atoms): 36 to 254 s each on 16 vCPUs (AMD EPYC, Intel Xeon).", "r²SCAN relaxations in our DFT code at a strain of each sign, 31 runs (100 atoms): 58 to 239 s each on 16 vCPUs (AMD EPYC, Intel Xeon)."]}